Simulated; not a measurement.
{"formula": "Ba2NiGa", "space_group": "R3m", "property": "relaxed structure and formation energy", "method": {"name": "r²SCAN+rVV10", "program": "dft", "known_error": "On layered crystals in our tests, it missed measured formation enthalpies by 0.08 eV per atom and volumes by 1.9% on average. Its competing phases and elements may have used one too. Put on one zero, their energies agreed within 0.13 meV per atom in nine of ten, but about one magnetic run in fifty ended in another state."}, "notes": ["A learned potential took the relaxation's first steps, and DFT finished it. No distortion of lower symmetry was looked for, except any that an order of spins or orbitals brings, so the crystal may be unstable against one.", "The hull is built from a list of measured and predicted phases of these elements, in the same method. Most of those were relaxed by a learned potential and then loosely by DFT, which in a few left the potential's cell as it was.", "In our tests the cohesive energies of 22 transition metals missed by 0.4 eV per atom on average, and a compound carries its elements' errors in proportion.", "The states at the Fermi level are averaged over about 0.1 eV.", "A label such as Ba1 counts that element's sites, in the structure's order.", "The formation energy is relative to bcc Ba, ferromagnetic fcc Ni and α-Ga.", "Our list of phases has no other structure of this formula, so none was compared."], "caution": "Some of these results are doubtful; see the notes after them.", "values": {"formation_energy_eV_per_atom": -0.239, "energy_above_hull_meV_per_atom": 44, "cohesive_energy_eV_per_atom": 3.34, "band_gap_eV": 0.0, "states_at_fermi_level_per_eV_per_atom": 0.86, "unenhanced_sommerfeld_coefficient_mJ_per_K2_per_mol_of_atoms": 2.02, "density_g_per_cm3": 4.77, "volume_Å3_per_atom": 35.11, "magnetic_order": "antiferromagnetic", "kind_of_order_is_decided_in_this_method": true, "net_moment_μB_per_formula_unit": 0.0, "dimensions_of_bonding": 2, "is_polar": true, "nearest_neighbours_Å": {"Ni–Ga": 2.5, "Ba–Ga": 3.31, "Ba–Ni": 3.31}, "neighbours": {"Ba1": "3 Ga at 3.32 Å and 3 Ni at 3.32 Å", "Ba2": "3 Ni at 3.31 Å and 3 Ga at 3.31 Å", "Ni": "3 Ga at 2.50 Å and 6 Ba (3 at 3.31 and 3 at 3.32 Å)", "Ga": "3 Ni at 2.50 Å and 6 Ba (3 at 3.31 and 3 at 3.32 Å)"}, "lowest_mixture_of_other_formulas": [{"formula": "Ba2Ni2Ga", "space_group": "R-3m", "share_of_atoms": 0.625, "formation_energy_eV_per_atom": -0.244, "structure_is_from": "Alexandria"}, {"formula": "Ba3Ga2", "space_group": "C2/c", "share_of_atoms": 0.312, "formation_energy_eV_per_atom": -0.416, "structure_is_by_analogy": true}, {"formula": "Ba", "share_of_atoms": 0.062}], "energy_above_that_mixture_meV_per_atom": 44}, "structure": {"cell": {"a": 4.327, "c": 25.979}, "sites": [["Ba", "3a", 0, 0, 0], ["Ba", "3a", 0, 0, 0.1677], ["Ni", "3a", 0, 0, 0.4173], ["Ga", "3a", 0, 0, 0.7505]], "relaxed_in": "r²SCAN+rVV10", "before_relaxation": {"source": "a calculated one from the Alexandria database", "space_group": "R3m", "cell": {"a": 4.407, "c": 26.122}, "sites": [["Ba", "3a", 0, 0, 0], ["Ba", "3a", 0, 0, 0.1661], ["Ni", "3a", 0, 0, 0.4163], ["Ga", "3a", 0, 0, 0.7497]]}}, "notes_on_the_results": {"notes": ["The strongest bonds, judged by their lengths, form layers, and the shortest contact between those is Ba–Ba at 4.98 Å.", "The relaxed crystal is itself among the listed phases, one from Alexandria.", "Only some starts reach its moments, and DFT often gives such a metal moments that the real one lacks, so this one's may not be real.", "In its magnetic order, a distortion strains the crystal by up to 2.9% and shifts atoms by up to 0.08 Å, which is averaged out in the structure that is given."]}, "run_times": {"relaxation_and_ground_state": ["The learned potential PET-OMat, first guess at the structure, which DFT may not use (4 atoms): 10 s on 4 vCPUs (AMD EPYC).", "r²SCAN+rVV10 single point, 4 runs (4 atoms): from 10 s (64 k-points, spin-polarised) to 23 s (392 k-points, spin-polarised, light settings) on 4 vCPUs (AMD EPYC), summing to 66 s.", "r²SCAN+rVV10 single point, 3 runs (8 atoms, 196 k-points, spin-polarised, light settings): 12 to 22 s each on 16 vCPUs (AMD EPYC), summing to 51 s.", "r²SCAN+rVV10 relaxation, 4 runs: from 25 s (4 atoms, 338 k-points, spin-polarised, 6 steps) to 5.3 min (8 atoms, 864 k-points, spin-polarised, 8 steps) on 16 vCPUs (AMD EPYC), summing to 7.5 min.", "r²SCAN+rVV10 single point with band energies (8 atoms, 864 k-points, bands at 252 k-points, spin-polarised): 80 s on 16 vCPUs (AMD EPYC).", "Together these used 2.7 vCPU-hours."]}}